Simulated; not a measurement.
{"formula": "Na3NiIn2O6", "space_group": "C2/m", "property": "refractive index and optical absorption", "method": {"name": "r²SCAN+U by independent particles, moved to HSE06's gap, without excitons, local fields, phonons or spin–orbit coupling", "program": "dft", "known_error": "We have no test on magnets, and in our tests on 54 other crystals with direct gaps over 1.2 eV, it missed the refractive index measured below the gap by 3% on average."}, "notes": ["Spin–orbit coupling, which is left out, may change the gap and this spectrum.", "The onsets share the error of HSE06's gap. In our tests on 44 magnetic insulators of 3d metals, HSE06 missed the measured gap, mostly an edge of absorption, by 0.7 eV on average, and was usually too wide.", "The remaining notes are on the crystal's structure and ground state.", "In our tests on oxides, the gap in r²SCAN with a U missed measured ones by 0.5 eV on average, and was about as often too wide as too narrow.", "r²SCAN+U can choose the wrong magnetic order, or give one to a crystal that really has none."], "caution": "Some of these results are doubtful; see the notes after them.", "values": {"refractive_index_at_long_wavelengths": 2.02, "electronic_permittivity": 4.1, "refractive_index_at_589_nm": 2.2, "refractive_index_at_589_nm_by_polarisation": {"nearly perpendicular to the ab plane": 1.99, "at 6° from b": 2.16, "at 11° from a": 2.43}, "birefringence_at_long_wavelengths": 0.275, "birefringence_at_589_nm": 0.435, "abbe_number": null, "onset_of_direct_absorption_at_1_per_μm_eV": 2.2, "onset_above_band_gap_eV": 0.09, "onset_of_direct_absorption_at_10_per_μm_eV": 2.87, "direct_absorption_at_589_nm_per_μm": 0, "efficiency_of_an_ideal_solar_cell_0.5_μm_thick_by_direct_absorption_percent": 9.7}, "structure": {"cell": {"a": 5.406, "b": 9.53, "c": 5.658, "beta": 108.07}, "sites": [["Na", "2a", 0, 0, 0], ["Na", "4g", 0, 0.337, 0], ["Ni", "2d", 0, 0.5, 0.5], ["In", "4h", 0, 0.1694, 0.5], ["O", "4i", 0.2663, 0, 0.6954], ["O", "8j", 0.2322, 0.341, 0.7146]], "relaxed_in": "r²SCAN+U (U = 2.4 eV on Ni)", "starting_structure": "a calculated one from the Alexandria database"}, "ground_state": {"method": "r²SCAN+U", "program": "dft", "energy_above_hull_meV_per_atom": 41, "magnetic_order": "antiferromagnetic", "kind_of_order_is_decided_in_this_method": false}, "notes_on_the_results": {"notes": ["Every transition is moved up by 1.38 eV, which makes the least direct gap 2.20 eV, as in HSE06. The band gap in HSE06 is 2.11 eV, and without phonons nothing is absorbed between the two.", "The transition across r²SCAN+U's least direct gap is forbidden or nearly so: its Kane energy 2|p|²/m is under 0.01 eV. No transition at that point up to 3.0 eV higher has a mean Kane energy of 1 eV.", "Some polarisation reaches 1 per μm at 2.20 eV, but from 2.39 to 2.78 eV none does, and only at 2.83 eV do they all. The first polarisation lies at 35° from a and the last at 10° from c, 85° apart. In between, the strongest absorption falls back to 0.00 per μm, at 2.53 eV.", "Up to 9 eV, the mean ε₂, smoothed by 0.1 eV, has 5 peaks, of which the lowest in energy and the most prominent are 0.39 at 2.3 eV, 3.4 at 3.4 eV, 2.4 at 5.0 eV and 2.9 at 5.8 eV.", "The mean index rises by 0.1251 from 656 to 486 nm, for an Abbe number of 9.6, which doesn't count, since the crystal absorbs at or near those wavelengths.", "Sunlight (AM1.5G) offers 12.3 mA/cm² above the band gap of 2.11 eV, of which a film 500 nm thick on a mirror, with no reflection at its front, absorbs 5.9 by direct transitions. With only the radiative loss of a perfect absorber with that gap, a film's efficiency would be 9.7%. That is as uncertain as the absorption near the edge.", "The shift exceeds the gap that it corrects, so the strength of the absorption near the edge is uncertain. Where that absorption is strong, the index is uncertain too, even at long wavelengths. In a magnet one shift for all transitions is crude, and those within an ion's own shell, which colour many such crystals, are missing.", "A weaker band lies below the main absorption, and the onset at 1 per μm may be either's.", "The remaining notes are on the crystal's structure and ground state.", "The magnetic order is undecided, since the lowest states are too close to rank with confidence.", "The gap depends on the order: in r²SCAN+U and on the same k-points, another state, with a net moment of 1.0 μB per formula unit, has a gap that is 0.16 eV narrower."]}, "run_times": {"this_property": ["HSE06 single point with band energies (24 atoms, 32 k-points, bands at 6 k-points, spin-polarised): 2.6 min on 16 vCPUs (Intel Xeon).", "r²SCAN+U single point with independent-particle optics (24 atoms, 144 k-points, 72-point k-mesh for the optics, 181 bands, k·p interpolation between the k-points, spin-polarised): 99 s on 16 vCPUs (Intel Xeon).", "r²SCAN+U single point with independent-particle optics (24 atoms, 144 k-points, 1 k-point for the optics, 40 empty bands, spin-polarised): 2.0 min on 16 vCPUs (Intel Xeon).", "Together these used 1.7 vCPU-hours."]}}